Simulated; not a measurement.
{"formula": "NbVW14", "space_group": "Cmmm", "property": "orbital make-up of the electronic states", "method": {"name": "r²SCAN, with Löwdin's projections of the states", "program": "our DFT code", "known_error": "In our tests on 61 crystals, our DFT code and VASP agreed within 0.05 eV on a centre and 1 point on a share nine times in ten, but another choice of orbitals often changes a share by 10 to 60% of itself, and typically moves a centre by 0.1 eV, or by 0.3 for an early metal's d and 0.7 for a metal's p."}, "notes": ["Our DFT code projects the states on free atoms' orbitals, made orthogonal by Löwdin's method, and our own script averages over energy, so counts and shares are approximate.", "A shell's centre is the mean energy of the middle 80% of its filled states, over all its element's atoms, and its marks are the means around their 10% and 90% points. Its count includes its share of the bonds, so a formally empty shell has one too.", "Energies are from the Fermi level, and states are counted down to −17 eV. A shell may have gaps between its marks, so its centre is a mean and needn't be a level. Weight in a distant band can pull a mark far out, and the centre too.", "Densities of states are of both spins, and are converged to about 5%, except beside narrow peaks and in dips. Those at the Fermi level are averaged over about 0.1 eV, so beside a steep edge they take in its tail.", "The rest of the states lies in shells that aren't named, such as most elements' outer s, or in no orbital, as between the atoms. Most metals' empty p shells aren't projected on, so their neighbours' counts and shares take in part of that weight.", "These states are calculated without spin–orbit coupling, which would split W 5d."], "structure": {"cell": {"a": 6.326, "b": 8.958, "c": 8.951}, "sites": [["Nb", "2a", 0, 0, 0], ["V", "2b", 0.5, 0, 0], ["W", "2c", 0.5, 0, 0.5], ["W", "2d", 0, 0, 0.5], ["W", "4e", 0.25, 0.25, 0], ["W", "4f", 0.25, 0.25, 0.5], ["W", "8n", 0, 0.2507, 0.2496], ["W", "8o", 0.2522, 0, 0.2505]], "relaxed_in": "r²SCAN", "starting_structure": "a calculated one from the Alexandria database"}, "values": {"filled_shells": {"Nb 4d": {"electrons_per_atom": 4.3, "centre_eV": -2.72, "lower_mark_eV": -5.0, "upper_mark_eV": -1.0}, "V 3d": {"electrons_per_atom": 3.8, "centre_eV": -1.87, "lower_mark_eV": -4.1, "upper_mark_eV": -0.7}, "W 5d": {"electrons_per_atom": 4.9, "centre_eV": -3.01, "lower_mark_eV": -5.2, "upper_mark_eV": -1.2}}, "states_at_the_fermi_level_per_eV_per_atom": 0.37, "mean_states_per_eV_per_atom_in_ranges_from_the_fermi_level": {"−1.5 to 0 eV": 0.65, "−0.3 to 0 eV": 0.36, "0 to 0.3 eV": 0.41, "0 to 1.5 eV": 0.6}, "shares_at_the_fermi_level_percent": {"W 5d": 68, "V 3d": 8, "Nb 4d": 4, "the rest": 19}, "states_at_the_fermi_level_per_eV_per_atom_of_its_element": {"Nb 4d": 0.26, "V 3d": 0.5, "W 5d": 0.29}}, "ground_state": {"method": "r²SCAN", "program": "our DFT code", "energy_above_hull_meV_per_atom": 10, "magnetic_order": "none"}, "notes_on_the_results": {"notes": ["Within 1.5 eV of the Fermi level the density of states, per eV and atom and averaged over about 0.1 eV, is highest (1.22) at the lower end of that range. Within 1.5 eV of the Fermi level it is lowest (0.31) at −0.30 eV."]}, "run_times": {"this_property": ["Our DFT code, r²SCAN single point with density of states (16 atoms, 196 k-points, 1,352-point k-mesh for the density of states): 56 s on 16 vCPUs (Intel Xeon)."]}}